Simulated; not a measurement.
{"formula": "CoBr2", "space_group": "P-3m1", "property": "lattice thermal conductivity", "of": {"temperature_K": 300}, "method": {"name": "the phonons' Boltzmann equation with three-phonon, four-phonon and isotope scattering but none by spins, and wave-like tunnelling between branches, on forces from r²SCAN+U+rVV10", "program": "The DFT code, phono3py 4.13 and FourPhonon 1.3, with our own scripts for the force constants", "known_error": "In our test of r²SCAN+rVV10 near 300 K on 14 crystals of layers or chains, and none of molecules, it was typically a factor of 1.4 from the measured value, and mostly too high. None of those was a metal or a magnet, or held hydrogen."}, "notes": ["The conductivity is a mean over directions, for the perfect lattice as it is at 0 K, whether or not that survives to this temperature.", "The force constants were fitted to the forces in 92 randomly displaced supercells, with Born charges found by perturbation theory with PBEsol+U, on the crystal as relaxed in that, with a U of 3.32 eV on Co.", "Across weak bonds the value is the least sure: in three layered crystals, other random supercells moved it by 11 to 24%, and the ratio of the best direction to the worst by up to 37%.", "The forces are those of the antiferromagnetic state that was calculated, at 0 K. Heat that the spins carry is left out, and so is their scattering of phonons. That scattering would lower the lattice's part, above all where the spins are disordered. In our test at 300 K, MnF₂, MnO and MnTe, and NiO and Fe₂O₃ with a U, came out at 0.7 to 1.4 times their measured conductivities, but Cr₂O₃ at 3.4 times.", "The strongest bonds set the cubic forces' share, which says little of a loosely held atom.", "The carriers' medians are weighted by the heat that each mode carries, and that of the free path needn't be the product of the other two. These medians follow whichever modes still carry the heat, so more scattering can raise them.", "The carriers' speed along a direction is only its part that way, and the figures that name no direction are of the mean.", "Branches are counted from the lowest at each wavevector.", "The phonons' mesh has 5,733 wavevectors, and a listed mode's share of the heat is that of all its equivalent wavevectors together. The modes nearest Γ also stand for the longer waves that the mesh misses, so their shares, and those of the lowest frequencies, depend on the mesh.", "Tunnelling between branches is in the conductivity, and is left out of the shares of the heat and of the medians.", "The grains' walls are taken to scatter every phonon. The values by axis within one grain include tunnelling.", "The heat capacity and the diffusivity too are the vibrations' alone.", "Wavevectors q are in the reciprocal axes of the conventional cell.", "The remaining notes are on the crystal's structure and ground state.", "In our tests on five chlorides and bromides, the gap in r²SCAN with a U was up to 1.5 eV too narrow.", "r²SCAN+U+rVV10 can choose the wrong magnetic order, or give one to a crystal that really has none."], "caution": "Some of these results are doubtful; see the notes after them.", "structure": {"cell": {"a": 3.745, "c": 6.101}, "sites": [["Co", "1a", 0, 0, 0], ["Br", "2d", "1/3", "2/3", 0.2356]], "relaxed_in": "r²SCAN+U+rVV10 (U = 2.3 eV on Co)", "starting_structure": "a calculated one from the Materials Project"}, "values": {"conductivity_W_per_m_K": 3.5, "conductivity_by_axis_W_per_m_K": {"a": 4.9, "b": 4.9, "c": 0.82}, "isotopically_pure_conductivity_W_per_m_K": 3.6, "conductivity_in_100_nm_grains_W_per_m_K": 2.9, "conductivity_by_axis_within_one_100_nm_grain_W_per_m_K": {"a": 4.0, "b": 4.0, "c": 0.51}, "frequency_below_which_heat_is_carried_in_100_nm_grains_cm-1": {"50%": 65, "90%": 119}, "percent_of_heat_by_the_lowest_three_branches_in_100_nm_grains": 86, "lattice_thermal_diffusivity_mm2_per_s": 2.2, "isochoric_heat_capacity_MJ_per_m3_K": 1.62, "heat_carriers": {"median_free_path_nm": 14, "median_speed_km_per_s": 2.0, "median_lifetime_ps": 5.6, "percent_of_heat_capacity_that_carries_half_the_heat": 4.7}, "heat_carriers_along_the_best_direction": {"median_speed_km_per_s": 1.8, "median_lifetime_ps": 5.3, "percent_of_heat_capacity_that_carries_half_the_heat": 3.4}, "heat_carriers_along_the_worst_direction": {"median_speed_km_per_s": 1.3, "median_lifetime_ps": 26, "percent_of_heat_capacity_that_carries_half_the_heat": 0.18}, "frequency_below_which_heat_is_carried_cm-1": {"50%": 57, "90%": 115}, "percent_of_heat_by_frequency_cm-1": {"0 to 20": 14, "20 to 40": 23, "40 to 60": 15, "60 to 80": 22, "80 to 100": 13, "100 to 120": 6, "120 to 140": 4, "over 140": 3}, "percent_of_heat_by_branch": {"1": 22, "2": 32, "3": 35, "4": 4, "5": 5, "6": 0, "7 to 9": 3}, "modes_that_carry_the_most_heat": [{"branch": 3, "at": "q = (1/21, 0, 0)", "equivalent_wavevectors": 6, "frequency_cm-1": 19, "speed_km_per_s": 3.9, "lifetime_ps": 46, "percent_of_heat": 2.3}, {"branch": 3, "at": "q = (1/21, 0, 1/13)", "equivalent_wavevectors": 6, "frequency_cm-1": 20, "speed_km_per_s": 3.6, "lifetime_ps": 51, "percent_of_heat": 1.9}, {"branch": 3, "at": "q = (0, 0, 1/13)", "equivalent_wavevectors": 2, "frequency_cm-1": 10, "speed_km_per_s": 2.3, "lifetime_ps": 260, "percent_of_heat": 1.4}, {"branch": 2, "at": "q = (1/21, 0, 0)", "equivalent_wavevectors": 6, "frequency_cm-1": 11, "speed_km_per_s": 2.2, "lifetime_ps": 72, "percent_of_heat": 1.1}, {"branch": 3, "at": "q = (1/21, 1/21, 1/13)", "equivalent_wavevectors": 12, "frequency_cm-1": 33, "speed_km_per_s": 3.6, "lifetime_ps": 16, "percent_of_heat": 1.0}, {"branch": 3, "at": "q = (0, 1/21, 1/13)", "equivalent_wavevectors": 6, "frequency_cm-1": 20, "speed_km_per_s": 3.7, "lifetime_ps": 24, "percent_of_heat": 0.9}, {"branch": 2, "at": "q = (0, 1/21, 1/13)", "equivalent_wavevectors": 6, "frequency_cm-1": 11, "speed_km_per_s": 2.0, "lifetime_ps": 67, "percent_of_heat": 0.7}, {"branch": 1, "at": "q = (0, 1/21, 1/13)", "equivalent_wavevectors": 6, "frequency_cm-1": 10, "speed_km_per_s": 1.8, "lifetime_ps": 77, "percent_of_heat": 0.7}], "heat_capacity_weighted_anharmonic_linewidth_percent_of_frequency": 2.9, "cubic_forces_at_classical_thermal_displacements_percent_of_harmonic": 22, "four_phonon_percent_of_heat_carrying_phonons_scattering": 8, "tunnelling_percent_of_conductivity": 2}, "ground_state": {"method": "r²SCAN+U+rVV10", "program": "dft", "energy_above_hull_meV_per_atom": 0, "magnetic_order": "antiferromagnetic"}, "notes_on_the_results": {"notes": ["The conductivity would be 10% higher without four-phonon scattering, and 7% lower in the relaxation-time approximation.", "Our own correction for the longest sound waves, which phono3py's mesh samples poorly, gives 4% of the conductivity.", "By the fitted force constants, the lowest optical mode at Γ is 101 cm⁻¹, moving the atoms mostly perpendicular to c, with 100% of its kinetic energy on Br; and the lowest mode of the waves that double the cell, at A, is 21 cm⁻¹, moving the atoms mostly perpendicular to c, with 72% of its kinetic energy on Br and 28% on Co. Under 40 cm⁻¹ the fit can be off by tens of cm⁻¹, and can hide a weak instability. A mode can be low because its atoms are heavy, so these shares needn't show which atom is held most loosely.", "A separate calculation of its harmonic spectrum, by frozen waves, found no imaginary mode at its own wavevectors."]}, "run_times": {"this_property": ["Drawing of randomly displaced supercells: 1 s on 4 vCPUs (AMD EPYC).", "r²SCAN+U+rVV10 single point, 58 runs (spin-polarised): from 11 s (30 atoms, 4 k-points) to 32 s (30 atoms, 12 k-points) on 16 vCPUs (AMD EPYC), summing to 15 min.", "r²SCAN+U+rVV10 single point, 38 runs (spin-polarised): from 17 s (18 atoms, 4 k-points) to 41 s (24 atoms, 4 k-points) on 4 vCPUs (AMD EPYC), summing to 19 min.", "PBEsol+U single point, 4 runs (6 atoms, spin-polarised): from 4 s to 5 s (both of those: 36 k-points, light settings) on 4 vCPUs (AMD EPYC), summing to 19 s.", "PBEsol+U search for the lowest filling of the orbitals, 2 runs (6 atoms, 36 k-points, spin-polarised, light settings): 3 to 9 s each on 4 vCPUs (AMD EPYC).", "PBEsol+U relaxation, 2 runs (6 atoms, spin-polarised): 14 s (72 k-points, 8 steps) and 19 s (300 k-points, 4 steps) on 4 vCPUs (AMD EPYC).", "PBEsol+U single point with band energies, 2 runs (6 atoms, 300 k-points, spin-polarised): 8 s (bands at 17 k-points) and 14 s (bands at 62 k-points) on 4 vCPUs (AMD EPYC).", "PBEsol+U DFPT permittivity and Born charges with their ground state (6 atoms, 144 k-points, further k-points of its own for the field's response, spin-polarised): 16 s on 16 vCPUs (AMD EPYC).", "phono3py and FourPhonon, phonon Boltzmann transport with three-phonon scattering and randomly sampled four-phonon processes, after a fit of force constants to given forces (3 atoms, 5,733 three-phonon q-points): 6.3 min on 16 vCPUs (AMD EPYC).", "Together these used 7.2 vCPU-hours."]}}